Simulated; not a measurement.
{"formula": "Ti4V2O9", "space_group": "Cc", "property": "band gap", "method": {"name": "HSE06, without phonons or spin–orbit coupling", "program": "dft", "known_error": "In our tests on seven magnetic oxides of Ti or V, HSE06's gap was 0.9 to 2.2 eV wider than the measured one."}, "notes": ["The least direct gap is taken within one spin.", "HSE06's band edges were sought on its k-mesh, at points where the ground state's bands lie at or near their edges, and where its own levels pointed to a narrower gap. So a place that symmetry doesn't fix is usually taken from those bands, and is only rough.", "HSE06 can hold up moments and open a false gap in a compound that is really a metal, as many with one d electron or a mixed valence are.", "Coordinates of k are in the reciprocal axes of the conventional cell.", "The remaining notes are on the crystal's structure and ground state.", "r²SCAN+U can choose the wrong magnetic order, or give one to a crystal that really has none.", "With a U, an order of the d orbitals can distort a crystal far more than it really does."], "values": {"band_gap_eV": 1.53, "gap_type": "indirect", "valence_top_at": "Γ", "conduction_bottom_at": "near k = (0.5, 0.36, −0.42)", "least_direct_gap_eV": 1.62, "least_direct_gap_at": "near k = (0.41, 0.39, −0.41)", "sizes_of_the_largest_moments_within_atomic_spheres_μB": {"V": 2.08, "Ti": 0.62}}, "structure": {"cell": {"a": 8.86, "b": 5.098, "c": 14.025, "beta": 90.98}, "sites": [["Ti", "4a", 0, 0.0045, 0], ["Ti", "4a", 0.0039, 0.0069, 0.2951], ["Ti", "4a", 0.3261, 0.0074, 0.3359], ["Ti", "4a", 0.3342, 0.0132, 0.134], ["V", "4a", 0.1634, 0.4968, 0.4678], ["V", "4a", 0.1641, 0.491, 0.6609], ["O", "4a", 0.006, 0.3355, 0.0632], ["O", "4a", 0.1443, 0.1425, 0.8996], ["O", "4a", 0.1612, 0.1742, 0.5638], ["O", "4a", 0.1708, 0.1489, 0.232], ["O", "4a", 0.3285, 0.3503, 0.0659], ["O", "4a", 0.34, 0.2918, 0.7347], ["O", "4a", 0.3483, 0.3427, 0.3963], ["O", "4a", 0.4848, 0.1752, 0.236], ["O", "4a", 0.4918, 0.2101, 0.898]], "relaxed_in": "r²SCAN+U (U = 1.4 eV on Ti and 1 eV on V)", "starting_structure": "a calculated one from the Alexandria database"}, "ground_state": {"method": "r²SCAN+U", "program": "dft", "energy_above_hull_meV_per_atom": 10, "band_gap_eV": 0.85, "magnetic_order": "ferrimagnetic"}, "notes_on_the_results": {"notes": ["Both edges belong to the spin of the positive moments.", "The remaining notes are on the crystal's structure and ground state.", "The crystal's relaxation began in space group P-3c1 with 30 atoms in the primitive cell, and didn't keep that symmetry."]}, "run_times": {"this_property": ["HSE06 single point with band energies (30 atoms, 30 k-points, bands at 5 k-points, spin-polarised): 16 min on 16 vCPUs (AMD EPYC)."]}}